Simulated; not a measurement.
{"formula": "K2EuNb5O15", "space_group": "Pbam", "property": "Mössbauer parameters", "of": {"nucleus": "151Eu"}, "method": {"name": "r²SCAN", "program": "dft", "known_error": "In our tests its isomer shifts missed 26 measured ones by 1.3 mm/s on average, of a range of 14."}, "notes": ["The parameters are for atoms at rest. Velocities are for the γ ray of 21.54 keV. The coupling is eQVzz, for the ground level's tabulated quadrupole moment Q of +903 mb (Stone, IAEA, INDC(NDS)-0833, 2021).", "The isomer shift is against EuF₃, from the density at the nucleus by a straight line that is fitted to the measured shifts of 26 sites. It spreads the shifts of Eu(II) about half as widely again as they are measured. For Eu(III) it has held only in oxides and a fluoride. Beside Cl and Br, r²SCAN left that ion partly divalent, and its shift 4 mm/s too low. We haven't compared this nucleus's calculated couplings with measured ones.", "Spin–orbit coupling is left out, which can move the gradients at and beside Eu. In our tests it moved some heavy elements' by next to nothing, and Bi's in Bi₂Se₃ by over half.", "The gradients are those of the magnetic state, whose order, uneven filling of the orbitals or slight distortion can give a site a gradient or an asymmetry that the structure's symmetry forbids.", "The remaining notes are on the crystal's structure and ground state.", "r²SCAN puts Eu's filled 4f levels too high, which narrows the gap of a compound of divalent Eu or closes it, and its volume can be 5% too small. It also binds trivalent Eu too weakly, by about 0.6 eV for each Eu atom beyond its usual error, in our test against measurement.", "Beside the open 4f shell of trivalent Ce, Eu or Yb, the gap in r²SCAN usually opens at the 4f levels, and was 4 to 8 times too narrow in our tests on five oxides.", "r²SCAN can choose the wrong magnetic order, or give one to a crystal that really has none."], "caution": "The crystal's structure or ground state is in some doubt; see the notes after the results.", "structure": {"cell": {"a": 12.525, "b": 12.668, "c": 3.901}, "sites": [["K", "4g", 0.1652, 0.3228, 0], ["Eu", "2a", 0, 0, 0], ["Nb", "2d", 0, 0.5, 0.5], ["Nb", "4h", 0.0723, 0.7891, 0.5], ["Nb", "4h", 0.2154, 0.0785, 0.5], ["O", "2c", 0, 0.5, 0], ["O", "4g", 0.0837, 0.8129, 0], ["O", "4g", 0.1899, 0.0737, 0], ["O", "4h", 0.0045, 0.6547, 0.5], ["O", "4h", 0.0691, 0.1528, 0.5], ["O", "4h", 0.1128, 0.9499, 0.5], ["O", "4h", 0.1604, 0.4936, 0.5], ["O", "4h", 0.2151, 0.7145, 0.5]], "relaxed_in": "r²SCAN", "starting_structure": "a calculated one from the Materials Project"}, "values": {"sites": {"Eu": {"isomer_shift_mm_per_s": -1.4, "quadrupole_coupling_mm_per_s": null}}}, "ground_state": {"method": "r²SCAN", "program": "dft", "energy_above_hull_meV_per_atom": 4, "magnetic_order": "ferromagnetic", "kind_of_order_is_decided_in_this_method": false}, "notes_on_the_results": {"notes": ["At Eu the calculation gives a quadrupole coupling eQVzz of +11.34 mm/s, from Vzz = +9.03 at 87° to its shortest bond (to O) and η = 0.85, with Vzz in 10²¹ V/m².", "No quadrupole coupling is given as a value, since the f shell isn't half full, and this calculation can't be relied on for which of its orbitals are filled.", "No hyperfine field is given, since in our tests at Eu and Gd its contact part was 3 to 8 times the whole measured field.", "The remaining notes are on the crystal's structure and ground state.", "The crystal's relaxation began in space group P4/mbm with 46 atoms in the primitive cell, and didn't keep that symmetry.", "Its Eu has a moment of about 6 μB, which marks it as trivalent, or nearly so. The real trivalent ion has no moment in its ground state, since its orbital moment, which is left out here, cancels its spin. r²SCAN also puts its one empty majority-spin 4f level at or just above the Fermi level, which closes any real gap or makes it far too narrow.", "The magnetic order is undecided, since no other order was obtained on this structure."]}, "run_times": {"this_property": ["r²SCAN single point with electric field gradients (46 atoms, 90 k-points, spin-polarised): 1.9 min on 16 vCPUs (AMD EPYC)."]}}